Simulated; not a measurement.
{"formula": "Ba2TmRuO6", "space_group": "Fm-3m", "property": "electric field gradients and quadrupole couplings", "method": {"name": "r²SCAN", "program": "our DFT code", "known_error": "In our tests on 74 crystals, none a known magnet or with a U, 83 quadrupole couplings lay typically 10% from the measured ones, but small ones can be far off, and in four salts with nearly degenerate d orbitals Fe's Mössbauer splittings were mostly 1.6 to 3 times too large."}, "notes": ["The gradients are for atoms at rest. Vzz is the tensor's principal value of largest size. A coupling is the size of eQVzz/h, for the isotope's tabulated quadrupole moment Q (Stone, IAEA, INDC(NDS)-0833, 2021).", "The gradients are those of the magnetic state, whose order, uneven filling of the orbitals or slight distortion can give a site a gradient or an asymmetry that the structure's symmetry forbids. Where it makes a site's atoms differ, the largest is given. An NQR line leaves out the hyperfine field of that order, which would split it.", "Any hyperfine field from the 4f moments of Tm is left out.", "The remaining notes are on the crystal's structure and ground state.", "Tm is calculated as trivalent, with its 4f electrons held in the core, so their moment and levels are left out. Its PAW file is pslibrary's, regenerated with an added f projector that was set by agreement with VASP.", "Tm's empty 4f level may really lie below the conduction band, and narrow the gap.", "r²SCAN can choose the wrong magnetic order, or give one to a crystal that really has none."], "caution": "The crystal's structure or ground state is in some doubt; see the notes after the results.", "structure": {"cell": {"a": 8.291}, "sites": [["Ba", "8c", 0.25, 0.25, 0.25], ["Tm", "4a", 0, 0, 0], ["Ru", "4b", 0.5, 0.5, 0.5], ["O", "24e", 0.2637, 0, 0]], "relaxed_in": "r²SCAN", "starting_structure": "a calculated one from the Materials Project"}, "values": {"sites": {"Ba": {"Vzz_1e21_V_per_m2": 0.183, "asymmetry": 0.0, "isotope": "137Ba", "quadrupole_coupling_size_MHz": 1.05, "highest_NQR_line_MHz": 0.523}, "Tm": {"Vzz_1e21_V_per_m2": null}, "Ru": {"Vzz_1e21_V_per_m2": 0.0}, "O": {"Vzz_1e21_V_per_m2": 5.4, "asymmetry": 0.04, "Vzz_axis": "along ⟨100⟩ (along its bonds to Ru and Tm)", "isotope": "17O", "quadrupole_coupling_size_MHz": 3.34, "highest_NQR_line_MHz": 1.0}}}, "ground_state": {"method": "r²SCAN", "program": "our DFT code", "energy_above_hull_meV_per_atom": 0, "magnetic_order_without_4f_moments": "antiferromagnetic"}, "notes_on_the_results": {"notes": ["In 10²¹ V/m², Vzz comes out as −0.02 (asymmetry 0.00) at Tm. That isn't given as a value, since the 4f electrons are frozen as a round shell, which leaves out their own gradient.", "Among the atoms of O, Vzz lies along 3 different directions.", "By Löwdin's projections, O's p orbital along the axis of Vzz holds 1.55 electrons, and the two across it 1.69 each on average. These counts move charge from anions to cations, so they compare only between sites with like neighbours, and to about 0.03 electron. In our tests an imbalance of under 0.2 electron followed the gradient poorly.", "The remaining notes are on the crystal's structure and ground state.", "Without a U, the gap in r²SCAN of a compound with moments on an open d shell can be several times too narrow.", "The ground state leaves out spin–orbit coupling, which is strong on Ru, and can change or remove the moments, and with them the order and any gap."]}, "run_times": {"this_property": ["Our DFT code, r²SCAN single point with electric field gradients (20 atoms, 150 k-points, spin-polarised): 13 s on 16 vCPUs (AMD EPYC).", "Our DFT code, r²SCAN single point (20 atoms, 150 k-points, spin-polarised): 18 s on 16 vCPUs (AMD EPYC).", "Together these used 8.3 vCPU-minutes."]}}